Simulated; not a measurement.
{"formula": "Mg8RhIn2", "space_group": "Immm", "property": "optical response and colour of a metal", "method": {"name": "r²SCAN", "program": "dft", "known_error": "In our tests on 21 metals, its reflectance near 633 nm missed the measured one by 4 percentage points in the median, but by 19 to 28 in copper, TiN and AuAl₂, and in an earlier test by 38 in VN."}, "notes": ["The spectrum is that of independent particles, without local fields or spin–orbit coupling. The free electrons' damping isn't calculated, but taken as 0.1 eV. The transitions between bands are smeared by 0.1 eV, and their lifetimes, which would smooth peaks and dips, are left out.", "A reflectance is a flat surface's at normal incidence, and the colour is that of its mirror reflection in daylight. They and ε are means over polarisations. The film is free-standing and has that mean ε, and the sunlight is AM1.5G. The sphere is far smaller than the wavelength, and a value for a range is a mean over photon energy.", "The lowest plasmon is taken as the first energy at which ε₁ rises through zero with an ε₂ under 2, or under 5 if that zero is sharp. The strongest peak of energy loss can lie far higher. Over 8 eV ε₁ often grazes zero, so the plasmon can be many eV wide, and another zero could have counted. Its energy hasn't been tested against measurement."], "values": {"unscreened_plasma_energy_of_free_electrons_eV": 5.31, "polarisation_of_plasmon_and_onset": "none, as they are those of the mean ε", "lowest_plasmon_eV": 11.66, "interband_onset_eV": null, "reflectance_percent": {"450 nm": 71, "550 nm": 69, "633 nm": 68, "650 nm": 67}, "permittivity_at_633_nm": {"ε1": -12, "ε2": 33}, "interband_ε2": {"0.5 eV": 77, "0.75 eV": 36, "1 eV": 22, "1.25 eV": 21, "1.5 eV": 33, "2 eV": 31, "3 eV": 11, "5 eV": 2.5}, "plasmonic_quality_−ε1/ε2_at_633_nm": 0.36, "colour_CIELAB": {"L*": 87, "a*": 1, "b*": -1, "C*": 1}, "sunlight_absorbed_by_an_opaque_piece_percent": 31, "daylight_through_a_10_nm_film_percent": 15, "width_of_hyperbolic_range_eV": 0.0, "absorption_of_a_small_sphere_in_water_um2_per_um3": {"400 to 700 nm": 11, "700 to 1350 nm": 4.6}, "mean_interband_ε2_from_800_to_2500_nm": 33}, "structure": {"cell": {"a": 4.769, "b": 6.812, "c": 14.285}, "sites": [["Mg", "4g", 0, 0.2312, 0], ["Mg", "4i", 0, 0, 0.1775], ["Mg", "8l", 0, 0.2402, 0.3668], ["Rh", "2b", 0, 0.5, 0.5], ["In", "4j", 0.5, 0, 0.319]], "relaxed_in": "r²SCAN", "starting_structure": "a calculated one from the Alexandria database"}, "ground_state": {"method": "r²SCAN", "program": "dft", "energy_above_hull_meV_per_atom": 19, "magnetic_order": "none"}, "notes_on_the_results": {"notes": ["The mean ε₁ first rises through zero at 1.32 eV, but with an ε₂ of 24 that is too damped to count as a plasmon. The lowest zero that is sharp, or has little loss, is the plasmon at 11.66 eV.", "Up to 8 eV, the mean ε₂ of the transitions between bands has a local peak of 35 at 1.7 eV. It is already over 1 at 0.3 eV, the lowest energy that is looked at, so no onset is given. A clear window, in which it stays under 1 just above the plasmon, is looked for only where the plasmon lies under 5 eV.", "At 633 nm, depending on the polarisation, it reflects 70% along a, 67% along b and 68% along c, a contrast of 4 points by the unrounded values.", "Between 0.5 and 5 eV, a small sphere of it in water absorbs with its most prominent peak at 1.28 eV, where its cross-section for each volume is 5.7 μm² per μm³ and ε is −5.9 + 19i for the polarisation that absorbs most. By 5 eV that cross-section has risen further, to 164. The sphere's plasmon needs ε₁ near −3.5 and a small ε₂.", "From 1.20 eV to 1.61 eV, ε₁ is negative for one polarisation and positive for another. But to count as hyperbolic it has to be larger in size than ε₂ in both, and no such range is 0.05 eV wide. Within that stretch it comes nearest at 1.29 eV, where ε is 6.0 + 25i along a, −5.1 + 19i along b and −6.0 + 27i along c.", "The remaining notes are on the crystal's structure and ground state.", "The crystal's relaxation began in space group C2/m with 11 atoms in the primitive cell, and ended within 0.03 Å of the higher symmetry of space group Immm."]}, "run_times": {"this_property": ["r²SCAN single point with independent-particle optics (11 atoms, 243 k-points, 135 bands, k·p interpolation between the k-points): 77 s on 4 vCPUs (AMD EPYC)."]}}